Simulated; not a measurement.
{"formula": "Ba9Sc2Si6O24", "space_group": "R-3", "property": "band gap", "method": {"name": "HSE06, without phonons or spin–orbit coupling, but for the values that name the coupling", "program": "dft"}, "notes": ["HSE06's band edges were sought on its k-mesh, at points where the ground state's bands lie at or near their edges, and where its own levels pointed to a narrower gap. So a place that symmetry doesn't fix is usually taken from those bands, and is only rough.", "Coordinates of k are in the reciprocal axes of the conventional cell."], "values": {"band_gap_eV": 6.2, "gap_type": "indirect", "valence_top_at": "zone-boundary point k = (0, 0.5, 1)", "conduction_bottom_at": "Γ", "least_direct_gap_eV": 6.42, "least_direct_gap_at": "near k = (0, 0.33, 1.17)", "band_gap_with_spin_orbit_eV": 6.2}, "structure": {"cell": {"a": 9.882, "c": 21.979}, "sites": [["Ba", "3a", 0, 0, 0], ["Ba", "6c", 0, 0, 0.3364], ["Ba", "18f", 0.0043, 0.3103, 0.5579], ["Sc", "6c", 0, 0, 0.1646], ["Si", "18f", 0.0054, 0.359, 0.4095], ["O", "18f", 0.0046, 0.1986, 0.4263], ["O", "18f", 0.0094, 0.1774, 0.7812], ["O", "18f", 0.01, 0.8334, 0.8944], ["O", "18f", 0.0244, 0.41, 0.3394]], "relaxed_in": "r²SCAN", "starting_structure": "a calculated one from the Materials Project"}, "ground_state": {"method": "r²SCAN", "program": "dft", "energy_above_hull_meV_per_atom": 0, "band_gap_eV": 4.99, "magnetic_order": "none"}, "notes_on_the_results": {"notes": ["Spin–orbit coupling doesn't change the gap in r²SCAN on this structure, and so is taken not to change HSE06's."], "on_the_method": {"known_error": "In our tests on 19 crystals other than halides to which it gave over 6 eV, HSE06 missed the measured gap, mostly an edge of absorption, by 0.65 eV on average, and was usually too narrow."}}, "run_times": {"this_property": ["HSE06 single point with band energies (41 atoms, 2×2×2 k-mesh, bands at 1 k-point): 21 s on 16 vCPUs (AMD EPYC).", "r²SCAN+SOC single point with band energies (41 atoms, 3×3×3 k-mesh, with a search for the band edges over many further k-points): 35 s on 16 vCPUs (AMD EPYC).", "Together these used 15 vCPU-minutes.", "Of these, the runs added for a study of the band edges with spin–orbit coupling (methods run: r²SCAN+SOC) used 9.3 vCPU-minutes.", "A calculation may also rest on runs that weren't added for it."]}}